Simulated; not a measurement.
{"formula": "La3MgAlTe7", "space_group": "P6_3", "property": "electric field gradients and quadrupole couplings", "method": {"name": "r²SCAN+rVV10", "program": "dft", "known_error": "In our tests on 74 crystals, 83 quadrupole couplings of various elements lay typically 10% from the measured ones, and within 25% four times in five, though small ones can be far off."}, "notes": ["The gradients are for atoms at rest. Vzz is the tensor's principal value of largest size. A coupling is the size of eQVzz/h, for the isotope's tabulated quadrupole moment Q (Stone, IAEA, INDC(NDS)-0833, 2021). A site's number counts its element's sites in the structure's order.", "Spin–orbit coupling is left out, which can move the gradients at and beside Te. In our tests it moved some heavy elements' by next to nothing, and Bi's in Bi₂Se₃ by over half.", "The remaining notes are on the crystal's structure and ground state.", "The gap in r²SCAN+rVV10 is typically 20 to 30% too narrow, by our tests.", "With spin–orbit coupling a gap in r²SCAN+rVV10 is usually too narrow, so it needn't be nearer the real one than the gap without."], "caution": "Some of these results are doubtful; see the notes after them.", "values": {"sites": {"La": {"Vzz_1e21_V_per_m2": -6.74, "asymmetry": 0.68, "isotope": "139La", "quadrupole_coupling_size_MHz": 33.6, "highest_NQR_line_MHz": 6.84}, "Mg": {"Vzz_1e21_V_per_m2": 0.061, "asymmetry": 0.0, "isotope": "25Mg", "quadrupole_coupling_size_MHz": 0.295, "highest_NQR_line_MHz": 0.089}, "Al": {"Vzz_1e21_V_per_m2": 0.33, "asymmetry": 0.0, "Vzz_axis": "along c (towards a neighbouring Te)", "isotope": "27Al", "quadrupole_coupling_size_MHz": 1.18, "highest_NQR_line_MHz": 0.354}, "Te1": {"Vzz_1e21_V_per_m2": 18.6, "asymmetry": 0.0}, "Te2": {"Vzz_1e21_V_per_m2": -5.68, "asymmetry": 0.93}, "Te3": {"Vzz_1e21_V_per_m2": 17.7, "asymmetry": 0.05}}}, "structure": {"cell": {"a": 11.243, "c": 6.983}, "sites": [["La", "6c", 0.1565, 0.3762, 0], ["Mg", "2a", 0, 0, 0.3038], ["Al", "2b", "1/3", "2/3", 0.4111], ["Te", "2b", "1/3", "2/3", 0.7827], ["Te", "6c", 0.1051, 0.2469, 0.5631], ["Te", "6c", 0.0862, 0.565, 0.2707]], "relaxed_in": "r²SCAN+rVV10", "starting_structure": "a guess, made by putting other elements into another crystal's structure, and relaxing or resizing it with learned potentials"}, "ground_state": {"method": "r²SCAN+rVV10", "program": "dft", "energy_above_hull_meV_per_atom": 0, "magnetic_order": "none"}, "notes_on_the_results": {"notes": ["By Löwdin's projections, Al's p orbital along the axis of Vzz holds 0.63 electrons, and the two across it 0.63 each on average. These counts move charge from anions to cations, so they compare only between sites with like neighbours, and to about 0.03 electron. In our tests an imbalance of under 0.2 electron followed the gradient poorly.", "Where the asymmetry is near 1, Vzz's sign and axis say little.", "The remaining notes are on the crystal's structure and ground state.", "The ground state's band edges weren't searched for again with spin–orbit coupling, so its gap with that may be too wide."]}, "run_times": {"this_property": ["r²SCAN+rVV10 single point with electric field gradients (24 atoms, 96 k-points): 27 s on 16 vCPUs (AMD EPYC).", "r²SCAN+rVV10 single point (24 atoms, 96 k-points): 45 s on 16 vCPUs (AMD EPYC).", "Together these used 19 vCPU-minutes."]}}